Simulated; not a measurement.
{"formula": "RhAl4", "space_group": "C2/c", "property": "Bader charges", "method": {"name": "r²SCAN, with Bader's analysis of the density", "program": "our DFT code", "known_error": "In our tests on over 100 crystals, our DFT code's and VASP's mean charges of an element differed by 0.01 e in the median, and by about 0.3 e at most, in perchlorates, where our DFT code's match a calculation with all the electrons."}, "notes": ["Sites are numbered by element in the order of the structure's list, and are given only where an element's atoms differ by 0.05 e or more.", "A Bader charge is not an oxidation state: in a salt it's usually smaller, and in an alloy it also counts how the atoms share the space.", "Our own script averages the atoms' charges, and gives any maximum of the density on a bond between two like atoms of a non-metal or metalloid to those atoms.", "Electrons between the atoms, as in an electride, count as an atom's unless the density has a maximum there."], "structure": {"cell": {"a": 12.453, "b": 11.983, "c": 8.808, "beta": 133.32}, "sites": [["Rh", "4e", 0, 0.2303, 0.25], ["Rh", "8f", 0.2055, 0.4232, 0.1103], ["Al", "4c", 0.25, 0.25, 0], ["Al", "4e", 0, 0.6256, 0.25], ["Al", "8f", 0.0233, 0.1836, 0.5936], ["Al", "8f", 0.034, 0.4031, 0.4497], ["Al", "8f", 0.0886, 0.0516, 0.218], ["Al", "8f", 0.231, 0.0362, 0.0999], ["Al", "8f", 0.2368, 0.2777, 0.3419]], "relaxed_in": "r²SCAN", "starting_structure": "a calculated one from the Alexandria database"}, "values": {"mean_charges_e": {"Rh": -4.75, "Al": 1.19}, "charges_of_unlike_sites_e": {"Rh1": -4.23, "Rh2": -5.02, "Al1": 1.34, "Al2": 1.3, "Al3": 0.32, "Al4": 1.51, "Al5": 1.2, "Al6": 1.32, "Al7": 1.47}, "mean_basin_volumes_Å3": {"Rh": 36.3, "Al": 10.9}}, "ground_state": {"method": "r²SCAN", "program": "our DFT code", "energy_above_hull_meV_per_atom": 68, "magnetic_order": "none"}, "run_times": {"this_property": ["Our DFT code, r²SCAN single point with Bader charges (30 atoms, 192 k-points): 2.5 min on 16 vCPUs (Intel Xeon)."]}}